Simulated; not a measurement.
{"material": "Cd(0001) on In₂O₃(110) (bixbyite structure)", "family": "metal films on oxides and halides", "design": {"metal": "Cd(0001)", "substrate": "In2O3(110)"}, "interface": "Cd(0001) on In₂O₃(110) (bixbyite structure)", "metal_structure": "hcp", "model": "A clean film on a clean face, at 0 K. It is strained to a common cell with at least six of its atoms to a layer, and never to a smaller one or a multiple of that, even where the two lattices match, so it usually meets the face at many different sites. The work of adhesion is the work to part them, or twice the metal's surface energy if that is less. The contact angle follows from it by the Young–Dupré equation.", "method": "r²SCAN+rVV10 with PAW at 450 eV, in the DFT code. The learned potential PET-MAD searched for the face's reconstruction and the film's placing, and DFT relaxed the lowest that it found, with the ceramic's lower half held and the film's outer layers rigid. There is no dipole correction. Each material's crystal and surface energy, and an insulator's band edges, were calculated once beforehand, and aren't among this design's timed runs.", "check_against_measurements": {"summary": "The work of adhesion was compared with published wetting, mostly read at second hand (Harding 1970, Ogino 1973, Li 1992, Gladkikh 2015, and others). Nearly all is of liquid drops, whose works were divided by 0.78, the median ratio of the liquids' measured tensions to the calculated surface energies. On 46 pairs, changes were 0.73 J/m² off, against 0.84 for predicting none, but changes of substrate alone were no better than predicting none, and Fe, Co and Ni on silica came out about 1 J/m² too low. So the least change is supported only for a change of metal. A single contact angle, fitted to all pairs, does better, at 0.60. Pairs that reacted in the laboratory were left out, though some are allowed here, such as Ti on MgO. The angle was not scored, and the height and the barrier are unchecked. Three pairs that were found later, on Y₂O₃ and BaTiO₃, were missed by 0.4 to 0.6 J/m², and leave those figures nearly as they are. Only 16 of the listed crystals were compared, so the rest are unchecked, as are films of Sb, Bi and compounds.", "properties": {"work of adhesion": {"bar": "missed, with an error in a change of 0.73 J/m² where at most 0.45 was allowed, and 73% of signs right where 80% were needed", "least_change_taken_as_resolved": "0.8 J/m²"}}, "failed": {"a work of adhesion's change between two substrates": "an error in a change of 0.68 J/m², against a bar of 0.45 and 0.60 for predicting no change"}}, "warnings": ["A barrier below about 1 eV may be no barrier at all, since r²SCAN's Fermi level stops near its own conduction edge, which lies up to 0.8 eV below HSE06's."], "caution": "Some of these results are doubtful; see the notes after them.", "work_of_adhesion_J_per_m2": 0.92, "work_to_part_J_per_m2": 1.05, "work_to_part_before_sides_relax_J_per_m2": 1.61, "work_to_part_by_PET_MAD_J_per_m2": 0.82, "given_back_as_sides_relax_J_per_m2": {"film": 0.33, "ceramic": 0.23}, "contact_angle_degrees": 0, "metal_surface_energy_J_per_m2": 0.46, "ceramic_surface_energy_mean_of_both_faces_J_per_m2": 1.53, "first_layer_above_highest_ceramic_atom_angstrom": 2.4, "first_layer_to_nearest_ceramic_atom": {"Cd–O": {"least_angstrom": 2.26, "mean_angstrom": 2.99, "film_atoms": 20, "film_atoms_near_the_least": 8, "near_means_within_angstrom": 0.35}, "Cd–In": {"least_angstrom": 2.89, "mean_angstrom": 3.32, "film_atoms": 20, "film_atoms_near_the_least": 8, "near_means_within_angstrom": 0.35}}, "in_the_top_angstrom_of_a_cell_of_the_bare_face": "6 O and 4 In", "area_angstrom2": 145.1, "film_principal_strains": [-0.0152, -0.035], "angle_as_laid_between_film_shortest_in_plane_bond_and_face_shortest_repeat_degrees": 25.2, "k_mesh": [3, 2, 1], "electron_barrier_with_HSE06_edges_eV": -0.11, "ceramic_HSE06_gap_on_its_mesh_eV": 2.65, "barrier_range_over_the_middle_atoms_eV": 0.38, "barrier_definition": "The bulk's HSE06 conduction edge, lined up on the electrostatic potential at the slab's middle atoms, less the slab's r²SCAN+rVV10 Fermi level. The range is the span of those atoms' line-ups. That span is between single sites of a thin, relaxed slab, and isn't the mean's error. In 173 test designs the innermost atoms alone moved the mean by at most about 0.25 eV.", "bulk_HSE06_and_r2SCAN_edges_seconds_on_16_CPUs": 905, "structure_relaxed_by_PET_MAD": {"cell_angstrom": [[5.848, 8.27, 0.0], [-11.695, 8.27, 0.0], [0.0, 0.0, 35.491]], "elements": ["O", "O", "O", "O", "In", "In", "O", "O", "In", "In", "In", "In", "O", "O", "In", "In", "O", "O", "O", "O", "In", "In", "O", "O", "O", "O", "O", "O", "In", "In", "In", "In", "O", "O", "O", "O", "O", "O", "In", "In", "O", "O", "O", "O", "In", "In", "O", "O", "In", "In", "In", "In", "O", "O", "In", "In", "O", "O", "O", "O", "In", "In", "O", "O", "O", "O", "O", "O", "In", "In", "In", "In", "O", "O", "O", "O", "O", "O", "In", "In", "O", "O", "O", "O", "In", "In", "O", "O", "In", "In", "In", "In", "O", "O", "In", "In", "O", "O", "O", "O", "In", "In", "O", "O", "O", "O", "O", "O", "In", "In", "In", "In", "O", "O", "O", "O", "O", "O", "In", "In", "O", "O", "O", "O", "In", "In", "O", "O", "In", "In", "In", "In", "O", "O", "In", "In", "O", "O", "O", "O", "In", "In", "O", "O", "O", "O", "O", "O", "In", "In", "In", "In", "O", "O", "O", "O", "O", "O", "In", "In", "Cd", "Cd", "Cd", "Cd", "Cd", "Cd", "Cd", "Cd", "Cd", "Cd", "Cd", "Cd", "Cd", "Cd", "Cd", "Cd", "Cd", "Cd", "Cd", "Cd", "Cd", "Cd", "Cd", "Cd", "Cd", "Cd", "Cd", "Cd", "Cd", "Cd", "Cd", "Cd", "Cd", "Cd", "Cd", "Cd", "Cd", "Cd", "Cd", "Cd", "Cd", "Cd", "Cd", "Cd", "Cd", "Cd", "Cd", "Cd", "Cd", "Cd", "Cd", "Cd", "Cd", "Cd", "Cd", "Cd", "Cd", "Cd", "Cd", "Cd", "Cd", "Cd", "Cd", "Cd", "Cd", "Cd", "Cd", "Cd", "Cd", "Cd", "Cd", "Cd", "Cd", "Cd", "Cd", "Cd", "Cd", "Cd", "Cd", "Cd"], "positions_angstrom": [[-5.221, 8.37, 5.5], [3.55, 8.37, 5.5], [-7.953, 10.324, 5.558], [0.818, 10.324, 5.558], [-10.026, 10.097, 5.794], [-1.255, 10.097, 5.794], [-5.594, 14.026, 5.714], [-2.67, 5.756, 5.714], [-7.319, 8.248, 5.914], [1.453, 8.248, 5.914], [-1.456, 4.133, 5.922], [-4.379, 12.403, 5.922], [-0.337, 2.392, 5.707], [-3.261, 10.662, 5.707], [4.131, 6.4, 6.093], [-4.64, 6.4, 6.093], [2.006, 6.178, 6.046], [-6.766, 6.178, 6.046], [-0.716, 8.102, 6.023], [-9.488, 8.102, 6.023], [-4.563, 9.436, 7.237], [-1.639, 1.166, 7.237], [-0.419, 5.175, 7.426], [-3.342, 13.445, 7.426], [1.941, 2.932, 7.524], [-0.983, 11.202, 7.524], [-5.404, 11.446, 7.482], [-2.48, 3.176, 7.482], [-7.52, 11.087, 7.577], [1.252, 11.087, 7.577], [-1.666, 6.943, 7.495], [-4.59, 15.213, 7.495], [-7.813, 13.185, 7.729], [-4.889, 4.915, 7.729], [-6.687, 9.05, 7.808], [2.084, 9.05, 7.808], [5.048, 7.526, 7.733], [-3.724, 7.526, 7.733], [1.675, 5.075, 7.827], [-7.096, 5.075, 7.827], [-9.633, 8.266, 9.02], [-0.861, 8.266, 9.02], [-3.616, 10.112, 9.082], [-0.692, 1.842, 9.082], [-1.258, 3.982, 9.168], [-4.182, 12.252, 9.168], [2.256, 6.555, 9.336], [-6.516, 6.555, 9.336], [1.457, 2.078, 9.428], [-1.467, 10.348, 9.428], [-7.294, 14.472, 9.388], [-4.37, 6.202, 9.388], [-5.154, 14.119, 9.417], [-2.23, 5.849, 9.417], [-7.517, 8.417, 9.639], [1.255, 8.417, 9.639], [-8.092, 10.565, 9.661], [0.68, 10.565, 9.661], [0.834, 4.162, 9.713], [-2.09, 12.432, 9.713], [-1.653, 7.364, 10.9], [-4.577, 15.634, 10.9], [-7.909, 13.163, 11.02], [-4.986, 4.893, 11.02], [-4.985, 11.644, 11.035], [-2.061, 3.374, 11.035], [4.91, 7.481, 11.066], [-3.862, 7.481, 11.066], [-4.188, 9.584, 11.177], [-1.264, 1.314, 11.177], [1.66, 5.449, 11.177], [-7.112, 5.449, 11.177], [-6.275, 9.175, 11.279], [2.497, 9.175, 11.279], [-10.742, 9.514, 11.336], [-1.97, 9.514, 11.336], [0.427, 7.261, 11.34], [-8.344, 7.261, 11.34], [-7.112, 11.231, 11.419], [-4.188, 2.961, 11.419], [0.697, 4.238, 12.668], [-2.222, 12.516, 12.68], [-1.97, 6.244, 12.725], [-4.889, 14.506, 12.718], [-7.109, 14.337, 12.713], [-4.186, 6.073, 12.72], [-8.336, 10.172, 12.946], [0.429, 10.176, 12.942], [-1.462, 4.137, 12.964], [-4.38, 12.403, 12.967], [-7.299, 8.265, 12.97], [1.467, 8.266, 12.962], [2.499, 6.36, 13.046], [-6.27, 6.36, 13.06], [1.267, 2.192, 13.214], [-1.66, 10.468, 13.219], [-3.871, 10.301, 13.266], [-0.948, 2.033, 13.256], [-6.532, 12.294, 13.318], [-3.609, 4.025, 13.31], [1.262, 5.298, 14.494], [-1.651, 13.576, 14.527], [-6.269, 9.27, 14.661], [2.496, 9.269, 14.647], [4.894, 7.033, 14.628], [-3.883, 7.044, 14.644], [0.428, 7.368, 14.685], [-8.332, 7.367, 14.703], [-1.658, 6.958, 14.754], [-4.573, 15.219, 14.741], [-7.505, 11.087, 14.762], [1.266, 11.088, 14.749], [-10.742, 9.055, 14.902], [-1.971, 9.069, 14.921], [-0.859, 4.88, 14.943], [-3.775, 13.141, 14.948], [2.073, 3.366, 14.974], [-0.845, 11.648, 14.98], [-4.184, 9.177, 15.036], [-1.266, 0.889, 15.004], [-6.684, 12.408, 16.261], [-3.773, 4.17, 16.232], [2.264, 5.985, 16.243], [-6.528, 6.007, 16.324], [1.644, 8.121, 16.34], [-7.112, 8.135, 16.366], [-0.712, 2.36, 16.56], [-3.605, 10.638, 16.613], [4.403, 6.211, 16.562], [-4.37, 6.247, 16.589], [-10.232, 10.31, 16.584], [-1.446, 10.328, 16.6], [-8.07, 9.984, 16.68], [0.707, 9.99, 16.667], [-4.566, 12.524, 16.815], [-1.665, 4.248, 16.798], [-2.226, 6.436, 16.852], [-5.155, 14.698, 16.827], [3.744, 8.236, 16.966], [-5.005, 8.278, 16.999], [-7.517, 11.557, 18.075], [-4.591, 3.316, 18.029], [-10.831, 9.05, 18.267], [-1.938, 9.058, 18.32], [0.919, 7.427, 18.29], [-7.864, 7.52, 18.365], [2.042, 3.322, 18.247], [-0.862, 11.654, 18.246], [1.651, 5.387, 18.193], [-7.092, 5.465, 18.321], [-4.163, 9.551, 18.449], [-1.301, 1.26, 18.371], [-0.434, 4.977, 18.407], [-3.349, 13.326, 18.421], [3.826, 5.423, 18.542], [-4.889, 5.454, 18.578], [-5.494, 11.363, 18.612], [-2.593, 3.052, 18.574], [-1.192, 7.069, 18.572], [-9.991, 7.124, 18.527], [-1.811, 22.535, 20.688], [-4.61, 18.681, 20.092], [-7.388, 17.337, 21.227], [-4.281, 24.351, 20.518], [-4.562, 21.492, 21.601], [-7.079, 20.424, 20.281], [-9.93, 18.846, 21.152], [-6.784, 26.73, 20.025], [-6.905, 23.261, 21.556], [-9.57, 22.232, 20.473], [-11.88, 20.853, 21.779], [-8.678, 27.846, 21.936], [-9.095, 25.071, 21.127], [-11.646, 23.787, 21.833], [-14.284, 22.56, 21.777], [-10.514, 29.286, 20.229], [-11.418, 26.785, 21.474], [-13.722, 25.21, 20.397], [-5.125, 15.558, 21.362], [-2.366, 19.59, 21.619], [-6.612, 16.132, 24.064], [-3.72, 20.229, 24.388], [-6.39, 19.013, 24.384], [-8.933, 17.762, 23.852], [-3.35, 23.134, 24.445], [-6.071, 21.864, 24.33], [-8.564, 20.712, 23.038], [-11.2, 19.346, 24.443], [-5.707, 24.778, 23.932], [-8.395, 23.495, 24.216], [-10.902, 22.206, 24.475], [-13.63, 21.036, 24.462], [-8.06, 26.372, 24.451], [-10.723, 25.189, 24.322], [-13.403, 23.97, 24.456], [-16.049, 22.728, 24.412], [-10.511, 28.114, 24.406], [-13.111, 26.842, 24.417], [-3.979, 17.4, 23.484], [-1.036, 21.51, 23.47], [-1.758, 22.961, 27.206], [-4.682, 18.826, 27.206], [-7.313, 17.586, 27.206], [-4.097, 24.615, 27.206], [-4.389, 21.721, 27.206], [-7.021, 20.48, 27.206], [-9.652, 19.24, 27.206], [-6.436, 26.269, 27.206], [-6.728, 23.375, 27.206], [-9.36, 22.134, 27.206], [-11.991, 20.894, 27.206], [-8.775, 27.923, 27.206], [-9.067, 25.029, 27.206], [-11.699, 23.788, 27.206], [-14.33, 22.548, 27.206], [-11.114, 29.577, 27.206], [-11.406, 26.683, 27.206], [-14.038, 25.442, 27.206], [-4.974, 15.932, 27.206], [-2.05, 20.067, 27.206], [-6.631, 16.07, 29.991], [-3.707, 20.205, 29.991], [-6.338, 18.964, 29.991], [-8.97, 17.724, 29.991], [-3.414, 23.099, 29.991], [-6.046, 21.859, 29.991], [-8.678, 20.618, 29.991], [-11.309, 19.378, 29.991], [-5.754, 24.753, 29.991], [-8.385, 23.513, 29.991], [-11.017, 22.272, 29.991], [-13.648, 21.032, 29.991], [-8.093, 26.407, 29.991], [-10.724, 25.167, 29.991], [-13.356, 23.926, 29.991], [-15.987, 22.686, 29.991], [-10.432, 28.061, 29.991], [-13.063, 26.821, 29.991], [-3.999, 17.31, 29.991], [-1.076, 21.445, 29.991]]}, "structure_relaxed_by_DFT": {"cell_angstrom": [[5.848, 8.27, 0.0], [-11.695, 8.27, 0.0], [0.0, 0.0, 35.491]], "elements": ["O", "O", "O", "O", "In", "In", "O", "O", "In", "In", "In", "In", "O", "O", "In", "In", "O", "O", "O", "O", "In", "In", "O", "O", "O", "O", "O", "O", "In", "In", "In", "In", "O", "O", "O", "O", "O", "O", "In", "In", "O", "O", "O", "O", "In", "In", "O", "O", "In", "In", "In", "In", "O", "O", "In", "In", "O", "O", "O", "O", "In", "In", "O", "O", "O", "O", "O", "O", "In", "In", "In", "In", "O", "O", "O", "O", "O", "O", "In", "In", "O", "O", "O", "O", "In", "In", "O", "O", "In", "In", "In", "In", "O", "O", "In", "In", "O", "O", "O", "O", "In", "In", "O", "O", "O", "O", "O", "O", "In", "In", "In", "In", "O", "O", "O", "O", "O", "O", "In", "In", "O", "O", "O", "O", "In", "In", "O", "O", "In", "In", "In", "In", "O", "O", "In", "In", "O", "O", "O", "O", "In", "In", "O", "O", "O", "O", "O", "O", "In", "In", "In", "In", "O", "O", "O", "O", "O", "O", "In", "In", "Cd", "Cd", "Cd", "Cd", "Cd", "Cd", "Cd", "Cd", "Cd", "Cd", "Cd", "Cd", "Cd", "Cd", "Cd", "Cd", "Cd", "Cd", "Cd", "Cd", "Cd", "Cd", "Cd", "Cd", "Cd", "Cd", "Cd", "Cd", "Cd", "Cd", "Cd", "Cd", "Cd", "Cd", "Cd", "Cd", "Cd", "Cd", "Cd", "Cd", "Cd", "Cd", "Cd", "Cd", "Cd", "Cd", "Cd", "Cd", "Cd", "Cd", "Cd", "Cd", "Cd", "Cd", "Cd", "Cd", "Cd", "Cd", "Cd", "Cd", "Cd", "Cd", "Cd", "Cd", "Cd", "Cd", "Cd", "Cd", "Cd", "Cd", "Cd", "Cd", "Cd", "Cd", "Cd", "Cd", "Cd", "Cd", "Cd", "Cd"], "positions_angstrom": [[-5.221, 8.37, 5.5], [3.55, 8.37, 5.5], [-7.953, 10.324, 5.558], [0.818, 10.324, 5.558], [-10.026, 10.097, 5.794], [-1.255, 10.097, 5.794], [-5.594, 14.026, 5.714], [-2.67, 5.756, 5.714], [-7.319, 8.248, 5.914], [1.453, 8.248, 5.914], [-1.456, 4.133, 5.922], [-4.379, 12.403, 5.922], [-0.337, 2.392, 5.707], [-3.261, 10.662, 5.707], [4.131, 6.4, 6.093], [-4.64, 6.4, 6.093], [2.006, 6.178, 6.046], [-6.766, 6.178, 6.046], [-0.716, 8.102, 6.023], [-9.488, 8.102, 6.023], [-4.563, 9.436, 7.237], [-1.639, 1.166, 7.237], [-0.419, 5.175, 7.426], [-3.342, 13.445, 7.426], [1.941, 2.932, 7.524], [-0.983, 11.202, 7.524], [-5.404, 11.446, 7.482], [-2.48, 3.176, 7.482], [-7.52, 11.087, 7.577], [1.252, 11.087, 7.577], [-1.666, 6.943, 7.495], [-4.59, 15.213, 7.495], [-7.813, 13.185, 7.729], [-4.889, 4.915, 7.729], [-6.687, 9.05, 7.808], [2.084, 9.05, 7.808], [5.048, 7.526, 7.733], [-3.724, 7.526, 7.733], [1.675, 5.075, 7.827], [-7.096, 5.075, 7.827], [-9.633, 8.266, 9.02], [-0.861, 8.266, 9.02], [-3.616, 10.112, 9.082], [-0.692, 1.842, 9.082], [-1.258, 3.982, 9.168], [-4.182, 12.252, 9.168], [2.256, 6.555, 9.336], [-6.516, 6.555, 9.336], [1.457, 2.078, 9.428], [-1.467, 10.348, 9.428], [-7.294, 14.472, 9.388], [-4.37, 6.202, 9.388], [-5.154, 14.119, 9.417], [-2.23, 5.849, 9.417], [-7.517, 8.417, 9.639], [1.255, 8.417, 9.639], [-8.092, 10.565, 9.661], [0.68, 10.565, 9.661], [0.834, 4.162, 9.713], [-2.09, 12.432, 9.713], [-1.653, 7.364, 10.9], [-4.577, 15.634, 10.9], [-7.909, 13.163, 11.02], [-4.986, 4.893, 11.02], [-4.985, 11.644, 11.035], [-2.061, 3.374, 11.035], [4.91, 7.481, 11.066], [-3.862, 7.481, 11.066], [-4.188, 9.584, 11.177], [-1.264, 1.314, 11.177], [1.66, 5.449, 11.177], [-7.112, 5.449, 11.177], [-6.275, 9.175, 11.279], [2.497, 9.175, 11.279], [-10.742, 9.514, 11.336], [-1.97, 9.514, 11.336], [0.427, 7.261, 11.34], [-8.344, 7.261, 11.34], [-7.112, 11.231, 11.419], [-4.188, 2.961, 11.419], [0.69, 4.239, 12.646], [-2.225, 12.517, 12.66], [-1.972, 6.241, 12.702], [-4.888, 14.501, 12.696], [-7.109, 14.332, 12.718], [-4.186, 6.071, 12.728], [-8.34, 10.174, 12.922], [0.423, 10.181, 12.918], [-1.465, 4.134, 12.975], [-4.38, 12.399, 12.978], [-7.299, 8.267, 12.981], [1.464, 8.27, 12.97], [2.497, 6.358, 13.021], [-6.271, 6.356, 13.038], [1.267, 2.195, 13.224], [-1.662, 10.472, 13.23], [-3.873, 10.295, 13.25], [-0.949, 2.029, 13.236], [-6.534, 12.286, 13.298], [-3.613, 4.019, 13.295], [1.253, 5.299, 14.485], [-1.653, 13.579, 14.528], [-6.267, 9.272, 14.638], [2.496, 9.275, 14.617], [4.892, 7.035, 14.594], [-3.884, 7.047, 14.62], [0.419, 7.368, 14.661], [-8.336, 7.365, 14.685], [-1.664, 6.963, 14.75], [-4.575, 15.22, 14.734], [-7.507, 11.085, 14.758], [1.262, 11.09, 14.75], [-10.74, 9.052, 14.879], [-1.97, 9.071, 14.906], [-0.866, 4.886, 14.926], [-3.775, 13.142, 14.932], [2.067, 3.369, 14.943], [-0.85, 11.651, 14.953], [-4.182, 9.181, 15.038], [-1.264, 0.891, 14.996], [-6.687, 12.409, 16.226], [-3.784, 4.177, 16.204], [2.252, 5.994, 16.212], [-6.529, 6.013, 16.306], [1.648, 8.127, 16.326], [-7.104, 8.14, 16.364], [-0.7, 2.378, 16.51], [-3.6, 10.651, 16.584], [4.397, 6.209, 16.537], [-4.374, 6.247, 16.583], [-10.228, 10.313, 16.583], [-1.445, 10.338, 16.604], [-8.075, 9.989, 16.638], [0.705, 9.991, 16.632], [-4.568, 12.531, 16.818], [-1.673, 4.255, 16.796], [-2.228, 6.445, 16.824], [-5.162, 14.706, 16.79], [3.755, 8.247, 16.916], [-4.99, 8.289, 16.972], [-7.531, 11.559, 18.057], [-4.594, 3.317, 18.021], [-10.84, 9.042, 18.236], [-1.953, 9.054, 18.303], [0.923, 7.44, 18.252], [-7.853, 7.539, 18.328], [2.034, 3.328, 18.225], [-0.862, 11.66, 18.22], [1.651, 5.395, 18.176], [-7.091, 5.47, 18.322], [-4.15, 9.575, 18.426], [-1.285, 1.281, 18.321], [-0.436, 4.998, 18.385], [-3.352, 13.349, 18.4], [3.82, 5.434, 18.482], [-4.877, 5.457, 18.56], [-5.504, 11.377, 18.563], [-2.583, 3.044, 18.503], [-1.181, 7.076, 18.539], [-9.965, 7.131, 18.475], [-1.817, 22.657, 20.627], [-4.653, 18.704, 20.158], [-7.425, 17.35, 21.16], [-4.292, 24.407, 20.514], [-4.495, 21.526, 21.485], [-7.064, 20.386, 20.317], [-9.865, 18.926, 21.074], [-6.717, 26.669, 20.041], [-6.858, 23.211, 21.462], [-9.513, 22.188, 20.472], [-11.918, 20.866, 21.58], [-8.74, 27.929, 21.65], [-9.029, 25.055, 21.161], [-11.658, 23.782, 21.564], [-14.276, 22.556, 21.568], [-10.744, 29.39, 20.242], [-11.408, 26.7, 21.232], [-13.846, 25.259, 20.411], [-5.117, 15.635, 21.224], [-2.219, 19.76, 21.382], [-6.57, 16.124, 23.926], [-3.687, 20.204, 24.163], [-6.334, 18.986, 24.255], [-8.911, 17.776, 23.794], [-3.336, 23.119, 24.187], [-6.046, 21.833, 24.115], [-8.542, 20.683, 23.041], [-11.215, 19.359, 24.196], [-5.657, 24.757, 23.805], [-8.363, 23.469, 24.158], [-10.919, 22.226, 24.173], [-13.622, 21.02, 24.253], [-8.028, 26.348, 24.048], [-10.705, 25.173, 24.078], [-13.401, 23.987, 24.169], [-15.998, 22.72, 24.162], [-10.476, 28.085, 24.114], [-13.08, 26.84, 24.184], [-3.976, 17.46, 23.211], [-1.031, 21.518, 23.439], [-1.751, 22.951, 26.912], [-4.675, 18.816, 26.912], [-7.306, 17.576, 26.912], [-4.09, 24.605, 26.912], [-4.382, 21.711, 26.912], [-7.014, 20.47, 26.912], [-9.646, 19.23, 26.912], [-6.429, 26.259, 26.912], [-6.722, 23.365, 26.912], [-9.353, 22.124, 26.912], [-11.985, 20.884, 26.912], [-8.768, 27.913, 26.912], [-9.061, 25.019, 26.912], [-11.692, 23.778, 26.912], [-14.324, 22.538, 26.912], [-11.107, 29.567, 26.912], [-11.4, 26.672, 26.912], [-14.031, 25.432, 26.912], [-4.967, 15.922, 26.912], [-2.043, 20.057, 26.912], [-6.624, 16.059, 29.697], [-3.7, 20.194, 29.697], [-6.332, 18.954, 29.697], [-8.963, 17.713, 29.697], [-3.408, 23.089, 29.697], [-6.039, 21.848, 29.697], [-8.671, 20.608, 29.697], [-11.302, 19.367, 29.697], [-5.747, 24.743, 29.697], [-8.378, 23.502, 29.697], [-11.01, 22.262, 29.697], [-13.642, 21.021, 29.697], [-8.086, 26.397, 29.697], [-10.718, 25.156, 29.697], [-13.349, 23.916, 29.697], [-15.981, 22.675, 29.697], [-10.425, 28.051, 29.697], [-13.057, 26.81, 29.697], [-3.993, 17.3, 29.697], [-1.069, 21.435, 29.697]]}, "work_of_adhesion_is_capped": "The calculated work to part is larger than the metal's own work of cohesion, so the work of adhesion is the latter. The work to part is the interface's, and a margin of under about 0.1 J/m² doesn't settle which would break first.", "notes_on_the_results": {"known_limit": "The size of a negative barrier is unsure. Such a value says only that this method finds no barrier, with r²SCAN+rVV10's Fermi level above even HSE06's bulk conduction edge. Electrons can then enter the ceramic and bend its bands over 1 to 3 nm, so the value depends on the depth at which it's read, which here is the middle of a thin slab. On TiO₂ and titanates, and less so on NaTaO₃ and WO₃, a negative value may come more from the line-up than from bending, as it depends on which atoms place the edge. Which atoms place the edge correctly wasn't established.", "warnings": ["The first layer has been pulled out of shape. For 1 of its 20 Cd, the nearest atom of the film's other layers is 4.23 Å away, against 3.24 Å as it was laid. Parting the film just behind that layer wasn't calculated.", "In every placing that PET-MAD tried, some atom left its layer, so this interface is not abrupt."]}, "run_times": ["search of a film's placings with PET-MAD (240 atoms): 317 s on 16 vCPUs (AMD EPYC).", "r²SCAN+rVV10 relaxation of a slab (240 atoms): 808 s on 60 vCPUs (AMD EPYC).", "r²SCAN+rVV10 relaxation of a slab, 4 runs (80 to 160 atoms): 153 to 2,228 s each on 16 vCPUs (AMD EPYC, Intel Xeon).", "r²SCAN+rVV10 levels of a slab (240 atoms): 292 s on 60 vCPUs (AMD EPYC)."]}